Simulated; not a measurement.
{"property": "adsorption energy", "adsorbate": "AlI3", "adsorbate_name": "aluminium triiodide", "adsorbate_formula": "AlI3", "surface": "α-cristobalite SiO₂(101) with 4.9 single silanols per nm²", "series": ["Adsorption of compounds of Al on α-cristobalite SiO₂(101) with 4.9 single silanols per nm², changing the ligands", "Adsorption of the compounds MI3 on α-cristobalite SiO₂(101) with 4.9 single silanols per nm², changing the central atom M", "Adsorption of AlI3 on the metals, nitrides and oxides that meet in selective deposition, changing the surface"], "definition": "The energy of the slab with one adsorbate, less those of the relaxed clean slab and the free adsorbate, so that a negative one means binding. It has no zero-point, thermal or spin–orbit term.", "method": "Plane-wave PAW DFT, with a dipole correction and Gaussian smearing of 0.01 eV, extrapolated to none. r²SCAN+rVV10 relaxed the slabs at a cutoff of 570 eV with the Γ point. rev-vdW-DF2, RPBE-D3, HSE06-D3 and ωB97M-V are self-consistent single points on those structures, at 510 eV (570 for ωB97M-V). D3 is the dftd3 library's, with zero damping for RPBE and Becke–Johnson damping for HSE06. The free adsorbate is in a box, at Γ. The DFT code's cutoffs are the middle of a smooth edge, and its single points have its search for lower electronic states. The slab's runs have no spin, and that with the adsorbate was tested for a magnetic state.", "slab": "The slab was cut from the bulk crystal, with two sheets of tetrahedra. Its lowest layers are held at the bulk's places, and their cut bonds are capped with H. Its top was annealed with the learned potential PET-MAD-S 1.6, and r²SCAN+rVV10 then chose among several forms. Its cell has 64 O, 32 Si and 16 H, and one adsorbate on one side, which is 0.61 per nm².", "search": "The learned potential PET-MAD with D3 and another learned potential proposed poses from 208 starts and 48 further moves. DFT took a few steps in 10 trials, and went on to relax 4. The search was for the whole molecule, and didn't look for its reactions, whose products may lie much lower. Starts were put in contact, so a barrier may lie between the gas and a structure here.", "known_errors": "Against 14 measured energies of small molecules on hydroxylated silica, r²SCAN+rVV10 failed our check. It missed them by 0.51 eV on average (95% of their mean), mostly binding too strongly, and changes between like cases by 0.30 eV (326%). The other methods' errors in the energies were 83% in rev-vdW-DF2, 78% in RPBE-D3, 101% in HSE06-D3 and 93% in ωB97M-V. All but one of those cases set a powder against the best site of a small patch of glass, which has deep hollows and strained Si. They leave out additions across a Si–O bond, by a rule made after the first results. On quartz, the one crystal, r²SCAN+rVV10's error was 5%. None of those adsorbates had Al or I. In 76 adsorptions of molecules on silicon and, less often, its oxide and nitride, mostly weak ones, the mean differences from our values corrected to CCSD(T) were 8% (0.05 eV) for r²SCAN+rVV10, 10% for rev-vdW-DF2, 12% for ωB97M-V, 15% for RPBE-D3 and 17% for HSE06-D3. In 70 random cases, two searches that were at least as thorough as this one differed by over 0.05 eV in five (by up to 1.2 eV, or about 50%), and in a sixth only one of them found a minimum with the molecule whole. So a lower structure is missed in a few per cent or more. In 25 cases, 1.3 to 2 times the area moved the energy by 0.02 eV on average (1%), and 0.19 at most. In 27 cases on nine crystalline faces, a slab half as thick again moved it by 0.01 eV on average (1%) and 0.08 at most, but on rutile TiO₂(110) the thickness moved it by up to 0.3 eV (12%).", "notes": ["The energies count from a single molecule, but its vapour can be largely dimers or larger clusters, from which it would bind less strongly."], "adsorption_energy_eV": {"r²SCAN+rVV10": -1.7, "rev-vdW-DF2": -1.49, "RPBE-D3": -1.37, "HSE06-D3": -1.9, "ωB97M-V": -1.73}, "agreement": "The 5 functionals agree on the sign. They span 0.53 eV, or 31% of r²SCAN+rVV10's value.", "log10_of_the_desorption_rate_per_s": {"about": "Only an estimate, which takes the binding energy for the barrier. Its prefactor of 1e16 per second is assumed, and could be off by two or three powers of ten. Each 0.1 eV of error in the energy is about another, and r²SCAN+rVV10 mostly binds too strongly, so the true rate is probably higher, and may lie outside the range. A reaction may come first.", "150 °C": {"r²SCAN+rVV10": -4, "range_over_the_functionals": [-7, 0]}, "300 °C": {"r²SCAN+rVV10": 1, "range_over_the_functionals": [-1, 4]}}, "in_r²SCAN+rVV10": {"geometry": {"about": "A bond here is a distance within 0.4 Å of the sum of two covalent radii, or 0.3 Å with H.", "binding": "Its Al is bonded to 1 O of the surface. It accepts 3 hydrogen bonds.", "bonds_to_the_surface": {"adsorbate Al (which had bonds to 3 I) to surface O (which had bonds to 1 H and 1 Si)": {"ang": [1.86], "bond_index_ICOBI": [0.41]}}, "hydrogen_bonds_ang": [{"surface O–H···I": 2.76}, {"surface O–H···I": 2.88}, {"surface O–H···I": 2.88}], "height_of_its_lowest_Al_over_the_outermost_O_ang": 1.69, "its_most_changed_bonds_free_and_adsorbed_ang": {"Al–I": [[2.453, 2.54], [2.453, 2.509], [2.453, 2.501]]}, "angles_free_and_adsorbed_deg": {"at its bonded Al": [[120.0, 120.0, 120.0], [113.2, 116.1, 116.4]]}, "largest_move_in_the_slab_but_for_H_ang": {"O": 0.45}, "shortest_distance_to_its_periodic_images_ang": 8.93}, "parts_of_the_energy_eV": {"straining_the_slab": 0.6, "straining_the_adsorbate": 0.34, "joining_the_two_in_those_shapes": -2.64}, "rVV10's_term_within_the_whole_eV": -0.35, "bader_charges_e": {"net_on_the_adsorbate's_atoms": 0.11, "at_its_closest_bonds_before_and_after": {"adsorbate Al (which had bonds to 3 I)": [2.18, 2.32], "surface O (which had bonds to 1 H and 1 Si)": [-1.45, -1.57]}}, "dipole_of_the_free_adsorbate_debye": 0.01, "shift_of_the_vacuum_level_on_adsorption_eV": 0.29, "vibrations": {"about": "Harmonic and unscaled. The slab is fixed but for atoms bonded to the adsorbate (unless 6.5 or more times as heavy as their partner), so some modes are partly the slab's. The zero-point change is with all of it fixed. The adsorbed list has only modes with over 12% of their kinetic energy on the adsorbate, so it may lack the Al–O stretching against the surface, in which mostly the slab's lighter atom moves. Modes against the surface are rough, and those under 100 cm⁻¹ aren't listed.", "free_per_cm": [432, 430, 161, 143], "adsorbed_per_cm": [397, 377, 335, 140], "change_of_zero_point_energy_on_adsorption_eV": 0.02}, "other_relaxed_structures": [{"binding": "Its Al is bonded to 1 O of the surface. It accepts 2 hydrogen bonds.", "closest_bonds": ["adsorbate Al (which had bonds to 3 I) to surface O (which had bonds to 1 H and 1 Si), 1.87 Å"], "energy_from_the_same_zero_eV": -1.66}, {"binding": "Its Al is bonded to 2 O of the surface. It accepts 3 hydrogen bonds.", "closest_bonds": ["adsorbate Al (which had bonds to 3 I) to surface O (which had bonds to 1 H and 1 Si), 1.95 Å", "adsorbate Al (which had bonds to 3 I) to surface O (which had bonds to 1 H and 1 Si), 2.04 Å"], "energy_from_the_same_zero_eV": -1.17}], "structure": {"about": "In Å, from the slab's nearest atom, with z along the outward normal.", "cell_ang": [[12.857, 0.0, 0.0], [-2.052, 12.692, 0.0], [0.0, 0.0, 29.0]], "adsorbate": ["Al -0.04 0.32 1.83", "I -1.72 -1.44 2.57", "I -0.80 2.70 1.99", "I 2.30 -0.16 2.60"], "nearest_atoms_of_the_slab": ["O 0.00 0.00 0.00", "H 0.00 -0.97 -0.20", "H -3.34 -0.47 0.56", "H 3.34 -2.29 0.95", "H -3.34 3.02 0.66", "H -0.28 -3.17 0.46", "Si 0.16 0.95 -1.40", "O -3.56 0.06 -0.22", "O 0.07 -2.83 -0.37", "O 1.42 1.92 -1.23", "O -3.99 3.57 0.21", "O -1.19 1.78 -1.64", "O 3.67 -2.83 0.22"]}}, "orbital_levels_from_the_vacuum_eV": {"about": "A thin slab's edges differ from a thick crystal's, and may be those of either face. An empty level within 1.2 eV of the vacuum is left out.", "r²SCAN+rVV10": {"clean_slab_over_the_whole_zone": {"highest_filled": -8.31, "lowest_empty": -1.59}, "free_adsorbate": {"highest_filled": -6.91, "lowest_empty": -2.37}, "with_the_adsorbate_on_the_mesh": {"highest_filled": -7.01, "lowest_empty": -1.98, "shares_of_those_on_the_adsorbate": [0.94, 0.5]}}, "HSE06": {"clean_slab_over_the_whole_zone": {"highest_filled": -9.17, "lowest_empty": -1.4}, "free_adsorbate": {"highest_filled": -7.37, "lowest_empty": -2.34}, "with_the_adsorbate_on_the_mesh": {"highest_filled": -7.44, "lowest_empty": -1.89, "shares_of_those_on_the_adsorbate": [0.94, 0.62]}}}, "runs_below": "They are those on the slab with its adsorbate, and any that ran out of memory. The references' had like inputs, and are left out with their warnings. The first steps were stopped after six on purpose, which the DFT code can call a failure.", "run_times": ["relaxations with a learned potential, and not DFT (116 atoms): 40 s on one shared H100.", "search for poses with the learned potential PET-MAD-S 1.6.0 and D3 (116 atoms): 1,923 s on 16 vCPUs (AMD EPYC).", "r²SCAN+rVV10 first steps from several poses in the DFT code, 3 runs (116 atoms): 215 to 470 s each on 8 vCPUs (AMD EPYC).", "r²SCAN+rVV10 relaxation, 2 runs (116 atoms): 80 to 333 s each on 8 vCPUs (AMD EPYC, Intel Xeon).", "r²SCAN+rVV10 forces at displaced structures, for vibrations, in the DFT code (116 atoms): 1,184 s on 8 vCPUs (AMD EPYC).", "r²SCAN+rVV10 single point, 2 runs (116 atoms): 141 to 250 s each on 8 vCPUs (AMD EPYC).", "run in the DFT code that needed more memory: 240 s on 8 vCPUs (AMD EPYC).", "r²SCAN+rVV10 single point (116 atoms): 103 s on 16 vCPUs (AMD EPYC).", "rev-vdW-DF2 and RPBE single points (116 atoms): 54 s on 8 vCPUs (AMD EPYC).", "HSE06 single point (116 atoms): 13 s on one H200.", "ωB97M-V single point (116 atoms): 20 s on one H200."]}